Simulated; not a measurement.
{"formula": "IrSi3", "space_group": "P6_3mc", "property": "sound speeds, the Debye temperature, and rough estimates of the thermal conductivity", "method": {"name": "Christoffel's equation for sound, starting from the crystal as relaxed in vdW-DF-cx", "program": "VASP 6.6.1", "in_general": "The elastic constants, from strained cells in the ground state's own method, give the speeds and the Debye temperature. Cahill's model gives the conductivity of a glass, and Slack's formula a rough one for the crystal, with no scattering calculated and the anharmonicity guessed from Poisson's ratio. In our test on 51 measured crystals, with r²SCAN's elastic constants, Slack's was typically off by a factor of 2.6, either way. The ground state's own program gives the stresses. Our own scripts fit the elastic constants to them, and apply the published formulas."}, "caution": "Some of these results are doubtful; see the notes after them.", "values": {"longitudinal_sound_speed_of_a_polycrystal_in_km/s": null, "shear_sound_speed_of_a_polycrystal_in_km/s": null, "Debye_mean_of_the_sound_speeds_in_km/s": null, "highest_sound_speed_in_any_direction_in_km/s": null, "lowest_sound_speed_in_any_direction_in_km/s": null, "acoustic_impedance_of_a_polycrystal_in_MRayl": null, "Debye_temperature_from_the_elastic_constants_in_K": null, "least_lattice_thermal_conductivity_at_300_K_by_Cahill's_model_in_W/(m_K)": null, "lattice_thermal_conductivity_at_300_K_by_Slack's_formula_in_W/(m_K)": null}, "structure": {"cell": {"a": 4.766, "c": 6.288}, "sites": [["Ir", "2b", "1/3", "2/3", 0], ["Si", "6c", 0.1672, 0.8328, 0.3324]], "relaxed_in": "vdW-DF-cx", "starting_structure": "a calculated one from the Materials Project"}, "notes_on_the_results": {"notes": ["Sound, from the elastic constants by VASP's vdW-DF-cx: there are no speeds to give.", "Stiffness: a strain of about 2% moves atoms by up to 0.35 Å, too far for the stresses to be taken as linear in it, so there are no reliable elastic constants. The crystal is very soft along that motion, or unstable. Atoms of the site Si move furthest, one of them roughly along [012], under the strain ε₁ = −0.5%, ε₂ = −1.5%, ε₄ = −1.5%, ε₅ = +2.6%, ε₆ = −1.7% (x along a and y in the plane of a and b).", "A linear fit to the stresses all the same gives, in GPa, C₁₁ = 52.5, C₁₂ = 311, C₁₃ = 70.1, C₃₃ = 174, C₄₄ = 9.4 (atoms relaxed under strains of about 2%, x along a and y in the plane of a and b). By those the crystal would be mechanically unstable. These numbers may be far off, and don't count as results."]}, "run_times": {"this_calculation": ["The learned potential PET-OMat, finite-difference Hessian to precondition DFT's relaxation, 4 runs (8 atoms): 8 to 9 s each on 4 vCPUs (Intel Xeon), summing to 35 s.", "VASP, vdW-DF-cx relaxation in a fixed cell for the elastic constants, 4 runs (8 atoms, 2,156 k-points): from 3.8 min (3 steps) to 48 min (14 steps) on 16 vCPUs, summing to 87 min.", "Together these used 23 vCPU-hours."]}}